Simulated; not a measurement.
{"formula": "CuCoSiS4", "space_group": "Imma", "property": "spin–orbit splittings at the band edges", "method": {"name": "r²SCAN with spin–orbit coupling", "program": "dft", "known_error": "In our tests on 11 semiconductors with no atom heavier than tellurium, r²SCAN's split-off energies were typically 5% under the measured ones (in Carrier and Wei, arXiv:cond-mat/0403409), while its gaps are usually too narrow, and its spin splittings have had only one test against measurement (Sakano et al., arXiv:1205.3005)."}, "notes": ["The bands, and so the gap, were made self-consistent with spin–orbit coupling, with no atom moved.", "The crystal has an inversion, which with time reversal keeps every level twofold, so no band's spins are split.", "Coordinates of k are in the reciprocal axes of the conventional cell.", "The remaining notes are on the crystal's structure and ground state.", "r²SCAN puts Cu's and Ag's filled d levels too high, so such a compound's gap is typically 0.6 to 1.1 eV too narrow, and can close."], "values": {"r²SCAN_gap_without_the_coupling_eV": 0.66, "r²SCAN_gap_with_the_coupling_eV": 0.65, "valence_top_at": "near k = (0.12, 0, 0)", "conduction_bottom_at": "near k = (0.44, 0.54, 0)", "valence_spin_splitting_meV": 0, "valence_spin_splitting_coefficient_α_eV_Å": 0, "conduction_spin_splitting_meV": 0, "conduction_spin_splitting_coefficient_α_eV_Å": 0}, "structure": {"cell": {"a": 6.801, "b": 6.753, "c": 9.481}, "sites": [["Cu", "4e", 0, 0.25, 0.6308], ["Co", "4c", 0.25, 0.25, 0.25], ["Si", "4a", 0, 0, 0], ["S", "8h", 0, 0.0261, 0.2392], ["S", "8i", 0.2664, 0.25, 0.489]], "relaxed_in": "r²SCAN", "starting_structure": "a guess, made by putting other elements into a known structure and scaling its cell"}, "ground_state": {"method": "r²SCAN", "program": "dft", "energy_above_hull_meV_per_atom": 0, "magnetic_order": "none"}, "notes_on_the_results": {"notes": ["Without the coupling, neither edge is a threefold level that lies clear of the other bands, so no split-off energy is given."]}, "run_times": {"this_property": ["r²SCAN+SOC single point with band energies (14 atoms, 4×4×4 k-mesh, with a search for the band edges over many further k-points): 16 s on 16 vCPUs (AMD EPYC)."]}}